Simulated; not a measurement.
{"formula": "La2YAg5", "space_group": "I4/mmm", "property": "orbital make-up of the electronic states", "method": {"name": "r²SCAN, with Löwdin's projections of the states", "program": "our DFT code", "known_error": "In our tests on 61 crystals, our DFT code and VASP agreed within 0.05 eV on a centre and 1 point on a share nine times in ten, but another choice of orbitals often changes a share by 10 to 60% of itself, and typically moves a centre by 0.1 eV, or by 0.3 for an early metal's d and 0.7 for a metal's p."}, "notes": ["Our DFT code projects the states on free atoms' orbitals, made orthogonal by Löwdin's method, and our own script averages over energy, so counts and shares are approximate.", "A shell's centre is the mean energy of the middle 80% of its filled states, over all its element's atoms, and its marks are the means around their 10% and 90% points. Its count includes its share of the bonds, so a formally empty shell has one too.", "Energies are from the Fermi level, and states are counted down to −12 eV, or −17 for La 5d and Y 4d. A shell may have gaps between its marks, so its centre is a mean and needn't be a level. Weight in a distant band can pull a mark far out, and the centre too.", "Densities of states are of both spins, and are converged to about 5%, except beside narrow peaks and in dips. Those at the Fermi level are averaged over about 0.1 eV, so beside a steep edge they take in its tail.", "The rest of the states lies in shells that aren't named, such as most elements' outer s, or in no orbital, as between the atoms. Most metals' empty p shells aren't projected on, so their neighbours' counts and shares take in part of that weight.", "The d shells of La and Y are wide enough to take in part of the neighbours' states, so their weight in the filled states and at the Fermi level can be too high.", "The f shell of La is empty in the free atom, so its count is mixed in from other states, and its weight in the filled states and at the Fermi level depends much on the projection."], "structure": {"cell": {"a": 5.157, "c": 14.552}, "sites": [["La", "4e", 0, 0, 0.2743], ["Y", "2a", 0, 0, 0], ["Ag", "2b", 0, 0, 0.5], ["Ag", "8g", 0, 0.5, 0.1062]], "relaxed_in": "r²SCAN", "starting_structure": "a calculated one from the Alexandria database"}, "values": {"filled_shells": {"La 5d": {"electrons_per_atom": 2.4, "centre_eV": -1.67, "lower_mark_eV": -5.1, "upper_mark_eV": -0.2}, "La 4f": {"electrons_per_atom": 0.1, "centre_eV": -1.83, "lower_mark_eV": -5.3, "upper_mark_eV": -0.1}, "Y 4d": {"electrons_per_atom": 2.2, "centre_eV": -1.97, "lower_mark_eV": -5.5, "upper_mark_eV": -0.1}, "Ag 4d": {"electrons_per_atom": 9.8, "centre_eV": -5.01, "lower_mark_eV": -5.7, "upper_mark_eV": -4.2}}, "states_at_the_fermi_level_per_eV_per_atom": 0.8, "mean_states_per_eV_per_atom_in_ranges_from_the_fermi_level": {"−1.5 to 0 eV": 0.5, "−0.3 to 0 eV": 0.82, "0 to 0.3 eV": 0.68, "0 to 1.5 eV": 0.78}, "shares_at_the_fermi_level_percent": {"La 5d": 40, "Y 4d": 28, "Ag 4d": 5, "La 4f": 4, "the rest": 23}, "states_at_the_fermi_level_per_eV_per_atom_of_its_element": {"La 5d": 1.28, "La 4f": 0.14, "Y 4d": 1.77, "Ag 4d": 0.061}}, "ground_state": {"method": "r²SCAN", "program": "our DFT code", "energy_above_hull_meV_per_atom": 100, "magnetic_order": "none"}, "notes_on_the_results": {"notes": ["Within 1.5 eV of the Fermi level the density of states, per eV and atom and averaged over about 0.1 eV, is highest (1.10) at +0.75 eV. It stays above half of that from −0.47 to +0.93 eV. Within 1.5 eV of the Fermi level it is lowest (0.26) at −0.75 eV."]}, "run_times": {"this_property": ["Our DFT code, r²SCAN single point with density of states (8 atoms, 7×7×7 k-mesh, 14×14×14 k-mesh for the density of states): 26 s on 16 vCPUs (AMD EPYC)."]}}